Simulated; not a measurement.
{"formula": "Sb3TeI7", "space_group": "P3m1", "property": "Bader charges", "method": {"name": "r²SCAN+rVV10, with Bader's analysis of the density", "program": "our DFT code", "known_error": "In our tests on over 100 crystals, our DFT code's and VASP's mean charges of an element differed by 0.01 e in the median, and by about 0.3 e at most, in perchlorates, where our DFT code's match a calculation with all the electrons."}, "notes": ["A Bader charge is not an oxidation state: in a salt it's usually smaller, and in an alloy it also counts how the atoms share the space.", "Our own script averages the atoms' charges, and gives any maximum of the density on a bond between two like atoms of a non-metal or metalloid to those atoms.", "The values leave out spin–orbit coupling.", "The remaining notes are on the crystal's structure and ground state.", "The gap of a halide in r²SCAN+rVV10 is typically 25 to 35% too narrow, by our tests.", "With spin–orbit coupling a gap in r²SCAN+rVV10 is usually too narrow, so it needn't be nearer the real one than the gap without."], "structure": {"cell": {"a": 8.532, "c": 6.905}, "sites": [["Sb", "3d", 0.1618, 0.8382, 0], ["Te", "1a", 0, 0, 0.2523], ["I", "1b", "1/3", "2/3", 0.7172], ["I", "3d", 0.5028, 0.4972, 0.249], ["I", "3d", 0.8328, 0.1672, 0.7372]], "relaxed_in": "r²SCAN+rVV10", "starting_structure": "a calculated one, made by putting other elements into a structure from the Materials Project or the Crystallography Open Database and relaxing it with the learned potential PET-OMat"}, "values": {"mean_charges_e": {"Sb": 0.95, "Te": -0.32, "I": -0.36}, "mean_basin_volumes_Å3": {"Sb": 23.8, "Te": 41.5, "I": 46.0}}, "ground_state": {"method": "r²SCAN+rVV10", "program": "our DFT code", "energy_above_hull_meV_per_atom": 6, "magnetic_order": "none"}, "run_times": {"this_property": ["Our DFT code, r²SCAN+rVV10 single point with Bader charges (11 atoms, 150 k-points): 73 s on 4 vCPUs (Intel Xeon)."]}}